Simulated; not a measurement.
{"material": "amorphous Ta₀.₉Al₀.₁O₂.₄ on SiGe", "family": "amorphous insulators on silicon, germanium and other cubic channels", "design": {"channel": "SiGe", "host": "Ta", "guest": "Al", "share": 0.1, "nitrogen": 0}, "what": "one periodic stack of amorphous Ta₀.₉Al₀.₁O₂.₄ and SiGe(001), with two interfaces", "formula": "Al3Ta31Ge44O98Si44", "method": "A stack is periodic, with two abrupt interfaces on SiGe(001), and has no native oxide, interlayer, hydrogen or fixed charge. The insulator has just enough extra anions to take the electrons of the faces' cut bonds. The channel is an unstrained, ordered cell of eight atoms, and not a random alloy. The insulator was melted and quenched between the faces by the learned potential PET-MAD, with every mass set to 25 u, under restraints that keep the channel whole, its back bonds free of anions, the anions apart and the film unpolarised. Then r²SCAN relaxed it for up to about eight steps at one k-point, with the channel's inner planes held, and lined up the two sides by the potentials at their atoms. The insulator's edges are medians over 6 cells of the glass alone, which PET-MAD quenched and r²SCAN relaxed. They are from PBE0 with 1/ε∞ of exact exchange, in one snapshot of PET-MAD's zero-point and 300 K vibrations. The channel's edges are HSE06's at r²SCAN's lattice, with the valence edge raised as spin–orbit coupling raises r²SCAN's. The code is our DFT code, but for the channel's lattice and spin–orbit shift and the glass's ε∞, which are VASP's.", "check_against_measurements": {"summary": "This method failed its check, against internal photoemission from one group on 12 channels and photoemission from seven groups on silicon. Between channels, a change in the insulator's conduction edge over the channel's valence edge was 0.68 eV off (root mean square), where 0.5 was allowed and predicting no change gives 0.70. A change of insulator was 0.69 eV off for electrons, against 0.64, and 0.87 for holes, against 0.92. Without silica, both were about twice as far off as predicting no change. Against internal photoemission, the conduction edges of insulators other than silica lay 0.5 eV too low on silicon, on average, and 0.5 eV too high on germanium. Barriers for holes were 0.7 eV too high on average, and Al₂O₃'s and HfO₂'s on silicon 0.9 to 2.3 eV too high. Nine of the alloy channels weren't compared, SiGe among them. The channel's gap, which the barrier for electrons subtracts, is unchecked, as are the density, the permittivity and the bonds.", "properties": {}}, "caveats": ["The potential feels no long-range field, and it sets where the ions near the interface end up, and so the interface's dipole. Melting eight pairs again in r²SCAN moved their mean barriers by up to 0.7 eV, and the standard errors leave that out.", "A stack has a gap if r²SCAN gives it over 0.3 eV at its one k-point. The others are averaged in, and the mean is unsound if they are the majority.", "By our own rule, a cell is partly crystallised if its cations' strongest Bragg peak is over half a perfect crystal's. Glassy ones have 0.15 to 0.4 of it, and some lie between.", "The hybrid's gaps of these glasses can miss those of real films by about 2 eV either way. Silica's is 9.9 eV against a measured 8.9 (Afanas'ev and Stesmans, 2000)."], "this_stack": {"electron_barrier_ev": 0.249, "hole_barrier_ev": 4.618, "r2scan_gap_at_one_k_point_ev": 0.082}, "mean_of_all_stacks": {"electron_barrier_ev": 0.949, "hole_barrier_ev": 3.917, "percent_with_a_gap": 90.0}, "partly_crystallised": false, "strongest_bragg_peak_of_the_cations": 0.213, "mean_atom_of_the_channel_faces": {"bonds_to_insulator_anions": 2.125, "bonds_to_insulator_cations": 0.0, "bonds_along_the_face": 0.0, "share_with_under_four_bonds": 0.0}, "largest_force_left_ev_angstrom": 1.117, "quench_ps": 13.8, "structure_from_learned_potential": {"lattice_angstrom": [[11.106, 0.0, 0.0], [0.0, 11.106, 0.0], [0.0, 0.0, 33.02]], "sites_fractional": [["Si", 0.9893, 0.9361, 0.4423], ["Ge", 0.2724, 0.257, 0.4224], ["Si", 0.0234, 0.5282, 0.4157], ["Ge", 0.2388, 0.7233, 0.4166], ["Si", 0.5225, 0.0125, 0.4289], ["Ge", 0.7342, 0.2135, 0.4169], ["Si", 0.4815, 0.4622, 0.4259], ["Ge", 0.7598, 0.7697, 0.4189], ["Si", 0.1246, 0.3718, 0.3801], ["Ge", 0.3896, 0.1178, 0.3809], ["Si", 0.1125, 0.879, 0.3836], ["Ge", 0.3912, 0.6108, 0.3799], ["Si", 0.6193, 0.3673, 0.3799], ["Ge", 0.8955, 0.1039, 0.3794], ["Si", 0.6154, 0.8823, 0.379], ["Ge", 0.8806, 0.6321, 0.3759], ["Si", 0.0014, 0.2487, 0.3376], ["Ge", 0.2455, 0.0021, 0.3402], ["Si", 0.0055, 0.7558, 0.336], ["Ge", 0.2481, 0.4982, 0.3372], ["Si", 0.5011, 0.2474, 0.3363], ["Ge", 0.7474, 0.0012, 0.3366], ["Si", 0.5035, 0.7488, 0.3377], ["Ge", 0.745, 0.4994, 0.3382], ["Si", 0.1223, 0.125, 0.2943], ["Ge", 0.3778, 0.375, 0.2943], ["Si", 0.1223, 0.625, 0.2943], ["Ge", 0.3778, 0.875, 0.2943], ["Si", 0.6223, 0.125, 0.2943], ["Ge", 0.8778, 0.375, 0.2943], ["Si", 0.6223, 0.625, 0.2943], ["Ge", 0.8778, 0.875, 0.2943], ["Si", 0.0027, 0.0, 0.2523], ["Ge", 0.2472, 0.25, 0.2523], ["Si", 0.0027, 0.5, 0.2523], ["Ge", 0.2472, 0.75, 0.2523], ["Si", 0.5027, 0.0, 0.2523], ["Ge", 0.7472, 0.25, 0.2523], ["Si", 0.5027, 0.5, 0.2523], ["Ge", 0.7472, 0.75, 0.2523], ["Si", 0.1223, 0.375, 0.2102], ["Ge", 0.3778, 0.125, 0.2102], ["Si", 0.1223, 0.875, 0.2102], ["Ge", 0.3778, 0.625, 0.2102], ["Si", 0.6223, 0.375, 0.2102], ["Ge", 0.8778, 0.125, 0.2102], ["Si", 0.6223, 0.875, 0.2102], ["Ge", 0.8778, 0.625, 0.2102], ["Si", 0.0027, 0.25, 0.1682], ["Ge", 0.2472, 0.0, 0.1682], ["Si", 0.0027, 0.75, 0.1682], ["Ge", 0.2472, 0.5, 0.1682], ["Si", 0.5027, 0.25, 0.1682], ["Ge", 0.7472, 0.0, 0.1682], ["Si", 0.5027, 0.75, 0.1682], ["Ge", 0.7472, 0.5, 0.1682], ["Si", 0.1223, 0.125, 0.1261], ["Ge", 0.3778, 0.375, 0.1261], ["Si", 0.1223, 0.625, 0.1261], ["Ge", 0.3778, 0.875, 0.1261], ["Si", 0.6223, 0.125, 0.1261], ["Ge", 0.8778, 0.375, 0.1261], ["Si", 0.6223, 0.625, 0.1261], ["Ge", 0.8778, 0.875, 0.1261], ["Si", 0.9947, 0.0104, 0.0851], ["Ge", 0.2481, 0.2477, 0.0837], ["Si", 0.0008, 0.5044, 0.084], ["Ge", 0.2428, 0.753, 0.0846], ["Si", 0.5006, 0.9957, 0.0816], ["Ge", 0.7459, 0.2508, 0.0843], ["Si", 0.4962, 0.5094, 0.087], ["Ge", 0.7456, 0.7458, 0.0832], ["Si", 0.1222, 0.3806, 0.0439], ["Ge", 0.3825, 0.1272, 0.0398], ["Si", 0.1135, 0.8844, 0.0457], ["Ge", 0.3979, 0.6546, 0.0452], ["Si", 0.6169, 0.3831, 0.048], ["Ge", 0.8774, 0.1368, 0.0398], ["Si", 0.5989, 0.8461, 0.0399], ["Ge", 0.8894, 0.6367, 0.0402], ["Si", 0.0291, 0.2442, 0.9988], ["Ge", 0.2263, 0.0165, 0.0017], ["Si", 0.9771, 0.7987, 0.9992], ["Ge", 0.2744, 0.5032, 0.0111], ["Si", 0.4765, 0.2928, 0.0051], ["Ge", 0.7465, 0.9763, 0.011], ["Si", 0.5614, 0.7372, 0.9749], ["Ge", 0.7346, 0.5187, 0.0077], ["O", 0.7702, 0.2032, 0.9415], ["O", 0.1826, 0.9942, 0.8669], ["O", 0.6307, 0.6037, 0.6136], ["O", 0.7959, 0.5243, 0.5166], ["Ta", 0.1045, 0.0658, 0.6434], ["O", 0.6252, 0.2445, 0.6008], ["Ta", 0.6469, 0.5945, 0.5041], ["O", 0.9488, 0.797, 0.7635], ["O", 0.5359, 0.0808, 0.7126], ["O", 0.6171, 0.608, 0.9868], ["Ta", 0.2318, 0.792, 0.5952], ["O", 0.7695, 0.4072, 0.6323], ["O", 0.0446, 0.1128, 0.5382], ["O", 0.5419, 0.5155, 0.4673], ["O", 0.2594, 0.7728, 0.8964], ["O", 0.4244, 0.7156, 0.9579], ["O", 0.4596, 0.9435, 0.4635], ["O", 0.6426, 0.0123, 0.9682], ["O", 0.9204, 0.4304, 0.8804], ["Ta", 0.1751, 0.7896, 0.5084], ["O", 0.5359, 0.8495, 0.8507], ["O", 0.6701, 0.287, 0.7045], ["O", 0.5909, 0.461, 0.5491], ["O", 0.7099, 0.7868, 0.8055], ["O", 0.2593, 0.3236, 0.882], ["O", 0.2468, 0.1441, 0.647], ["O", 0.0404, 0.7855, 0.8768], ["O", 0.9861, 0.3023, 0.9561], ["Ta", 0.8579, 0.0323, 0.8777], ["O", 0.4535, 0.1155, 0.906], ["Ta", 0.4009, 0.0942, 0.6771], ["O", 0.3285, 0.9477, 0.6901], ["Ta", 0.9297, 0.3331, 0.8311], ["O", 0.0634, 0.5737, 0.7326], ["O", 0.2324, 0.5617, 0.9616], ["Ta", 0.0051, 0.1388, 0.7435], ["O", 0.0468, 0.854, 0.4812], ["O", 0.4833, 0.4295, 0.6389], ["O", 0.2529, 0.7343, 0.6481], ["O", 0.2304, 0.9582, 0.9521], ["O", 0.1058, 0.2711, 0.73], ["Ta", 0.8262, 0.368, 0.6836], ["O", 0.854, 0.885, 0.4399], ["O", 0.8963, 0.2054, 0.8703], ["O", 0.0572, 0.0354, 0.6949], ["O", 0.6855, 0.3802, 0.8945], ["O", 0.9399, 0.2068, 0.7899], ["Ta", 0.8776, 0.3847, 0.4931], ["O", 0.7908, 0.0703, 0.5748], ["Ta", 0.3975, 0.4266, 0.6877], ["Ta", 0.6527, 0.0788, 0.6127], ["Ta", 0.6186, 0.4282, 0.6019], ["O", 0.6264, 0.1135, 0.4388], ["O", 0.374, 0.3742, 0.44], ["Ta", 0.8206, 0.8969, 0.7823], ["O", 0.5942, 0.7085, 0.5418], ["O", 0.9336, 0.4884, 0.4521], ["O", 0.4527, 0.5347, 0.8972], ["O", 0.576, 0.4729, 0.8032], ["Ta", 0.529, 0.8466, 0.7872], ["O", 0.4925, 0.7705, 0.6525], ["Ta", 0.7003, 0.1153, 0.7236], ["Ta", 0.9212, 0.173, 0.5685], ["Ta", 0.3222, 0.6306, 0.9205], ["Ta", 0.6748, 0.3775, 0.7616], ["O", 0.371, 0.3852, 0.9928], ["O", 0.5149, 0.4218, 0.737], ["O", 0.281, 0.449, 0.7426], ["Ta", 0.1012, 0.7122, 0.7649], ["O", 0.1271, 0.141, 0.9919], ["O", 0.2368, 0.449, 0.6665], ["O", 0.4836, 0.0691, 0.6298], ["Ta", 0.4199, 0.5303, 0.7737], ["Ta", 0.114, 0.8916, 0.9139], ["Ta", 0.3741, 0.2131, 0.8674], ["O", 0.7798, 0.4719, 0.726], ["Ta", 0.2308, 0.9863, 0.8131], ["O", 0.692, 0.0698, 0.8828], ["O", 0.6802, 0.2116, 0.7734], ["O", 0.1516, 0.69, 0.5575], ["O", 0.6325, 0.9059, 0.5988], ["O", 0.0871, 0.3756, 0.8223], ["O", 0.4106, 0.6009, 0.7106], ["O", 0.3933, 0.7678, 0.5822], ["O", 0.2337, 0.9008, 0.5436], ["O", 0.7743, 0.2876, 0.4652], ["O", 0.0543, 0.7879, 0.9581], ["O", 0.8572, 0.8777, 0.9891], ["Al", 0.2095, 0.4392, 0.8475], ["O", 0.3377, 0.4732, 0.8177], ["O", 0.0015, 0.0707, 0.4586], ["O", 0.3905, 0.9382, 0.7957], ["O", 0.9876, 0.4138, 0.678], ["O", 0.7989, 0.4051, 0.8031], ["O", 0.4589, 0.6838, 0.7934], ["O", 0.2343, 0.7545, 0.734], ["O", 0.7063, 0.6988, 0.4647], ["O", 0.9882, 0.1746, 0.6217], ["O", 0.1136, 0.6122, 0.8098], ["O", 0.1234, 0.619, 0.4356], ["O", 0.8919, 0.9874, 0.8231], ["O", 0.3839, 0.2604, 0.6955], ["Ta", 0.3736, 0.77, 0.6932], ["O", 0.2282, 0.1894, 0.4678], ["Ta", 0.5778, 0.4665, 0.865], ["O", 0.2053, 0.5676, 0.8783], ["O", 0.1282, 0.923, 0.6154], ["O", 0.3144, 0.143, 0.8209], ["O", 0.4996, 0.3092, 0.8529], ["O", 0.9787, 0.0043, 0.9163], ["Ta", 0.5592, 0.7529, 0.5979], ["Al", 0.0884, 0.1669, 0.4877], ["Al", 0.154, 0.7052, 0.8529], ["O", 0.6718, 0.6121, 0.8667], ["O", 0.722, 0.0771, 0.6631], ["O", 0.6591, 0.9676, 0.7665], ["O", 0.8746, 0.2145, 0.7077], ["O", 0.4931, 0.8204, 0.7326], ["O", 0.1166, 0.0402, 0.7752], ["O", 0.1812, 0.8179, 0.8112], ["Ta", 0.6632, 0.7781, 0.8769], ["O", 0.8532, 0.0211, 0.7404], ["O", 0.859, 0.3157, 0.551], ["O", 0.627, 0.7817, 0.9326], ["O", 0.8043, 0.8642, 0.8819], ["Ta", 0.6153, 0.1314, 0.9314], ["O", 0.7996, 0.4606, 0.9624], ["Ta", 0.1315, 0.4319, 0.711], ["Ta", 0.8482, 0.3488, 0.9248], ["O", 0.2866, 0.75, 0.47], ["O", 0.0262, 0.3103, 0.4945], ["O", 0.5456, 0.2552, 0.9641]]}, "structure_after_r2scan": {"lattice_angstrom": [[11.106, 0.0, 0.0], [0.0, 11.106, 0.0], [0.0, 0.0, 33.02]], "sites_fractional": [["Si", 0.0049, 0.9043, 0.4436], ["Ge", 0.2701, 0.2625, 0.4182], ["Si", 0.0378, 0.5176, 0.4153], ["Ge", 0.2516, 0.7175, 0.4118], ["Si", 0.5234, 0.0127, 0.424], ["Ge", 0.7349, 0.2132, 0.4137], ["Si", 0.4833, 0.4619, 0.4196], ["Ge", 0.7663, 0.773, 0.4162], ["Si", 0.1252, 0.3673, 0.376], ["Ge", 0.3873, 0.1195, 0.3795], ["Si", 0.1192, 0.8678, 0.3828], ["Ge", 0.4005, 0.612, 0.3753], ["Si", 0.622, 0.3631, 0.3772], ["Ge", 0.9054, 0.1029, 0.382], ["Si", 0.6231, 0.8827, 0.3772], ["Ge", 0.8841, 0.6236, 0.3788], ["Si", 0.997, 0.246, 0.3362], ["Ge", 0.245, 0.9999, 0.3394], ["Si", 0.0037, 0.7503, 0.3363], ["Ge", 0.2496, 0.4992, 0.3357], ["Si", 0.499, 0.2461, 0.3348], ["Ge", 0.754, 0.0063, 0.3368], ["Si", 0.5089, 0.7532, 0.3355], ["Ge", 0.7467, 0.4987, 0.3376], ["Si", 0.1223, 0.125, 0.2943], ["Ge", 0.3778, 0.375, 0.2943], ["Si", 0.1223, 0.625, 0.2943], ["Ge", 0.3778, 0.875, 0.2943], ["Si", 0.6223, 0.125, 0.2943], ["Ge", 0.8778, 0.375, 0.2943], ["Si", 0.6223, 0.625, 0.2943], ["Ge", 0.8778, 0.875, 0.2943], ["Si", 0.0027, 0.0, 0.2523], ["Ge", 0.2472, 0.25, 0.2523], ["Si", 0.0027, 0.5, 0.2523], ["Ge", 0.2472, 0.75, 0.2523], ["Si", 0.5027, 0.0, 0.2523], ["Ge", 0.7472, 0.25, 0.2523], ["Si", 0.5027, 0.5, 0.2523], ["Ge", 0.7472, 0.75, 0.2523], ["Si", 0.1223, 0.375, 0.2102], ["Ge", 0.3778, 0.125, 0.2102], ["Si", 0.1223, 0.875, 0.2102], ["Ge", 0.3778, 0.625, 0.2102], ["Si", 0.6223, 0.375, 0.2102], ["Ge", 0.8778, 0.125, 0.2102], ["Si", 0.6223, 0.875, 0.2102], ["Ge", 0.8778, 0.625, 0.2102], ["Si", 0.0027, 0.25, 0.1682], ["Ge", 0.2472, 0.0, 0.1682], ["Si", 0.0027, 0.75, 0.1682], ["Ge", 0.2472, 0.5, 0.1682], ["Si", 0.5027, 0.25, 0.1682], ["Ge", 0.7472, 0.0, 0.1682], ["Si", 0.5027, 0.75, 0.1682], ["Ge", 0.7472, 0.5, 0.1682], ["Si", 0.1223, 0.125, 0.1261], ["Ge", 0.3778, 0.375, 0.1261], ["Si", 0.1223, 0.625, 0.1261], ["Ge", 0.3778, 0.875, 0.1261], ["Si", 0.6223, 0.125, 0.1261], ["Ge", 0.8778, 0.375, 0.1261], ["Si", 0.6223, 0.625, 0.1261], ["Ge", 0.8778, 0.875, 0.1261], ["Si", 0.9994, 0.0068, 0.085], ["Ge", 0.249, 0.2472, 0.0836], ["Si", 0.0023, 0.5034, 0.0834], ["Ge", 0.2464, 0.7495, 0.0841], ["Si", 0.5012, 0.996, 0.0814], ["Ge", 0.7463, 0.253, 0.0836], ["Si", 0.4981, 0.5068, 0.0857], ["Ge", 0.7471, 0.7454, 0.0829], ["Si", 0.1236, 0.3784, 0.0426], ["Ge", 0.3853, 0.129, 0.0385], ["Si", 0.121, 0.8842, 0.044], ["Ge", 0.4008, 0.6524, 0.0427], ["Si", 0.6218, 0.386, 0.0438], ["Ge", 0.8832, 0.1367, 0.041], ["Si", 0.605, 0.8509, 0.0389], ["Ge", 0.8965, 0.6413, 0.0388], ["Si", 0.031, 0.2371, 0.9994], ["Ge", 0.2301, 0.0194, 0.9999], ["Si", 0.9873, 0.8028, 0.9963], ["Ge", 0.2784, 0.4974, 0.0108], ["Si", 0.48, 0.2915, 0.0021], ["Ge", 0.7628, 0.9746, 0.013], ["Si", 0.5631, 0.7489, 0.9747], ["Ge", 0.7408, 0.5302, 0.0053], ["O", 0.7571, 0.2266, 0.925], ["O", 0.216, 0.9861, 0.8609], ["O", 0.6753, 0.6125, 0.6024], ["O", 0.796, 0.5298, 0.507], ["Ta", 0.1366, 0.079, 0.6289], ["O", 0.6684, 0.2516, 0.596], ["Ta", 0.6423, 0.5957, 0.498], ["O", 0.99, 0.7874, 0.7548], ["O", 0.5766, 0.0793, 0.6997], ["O", 0.6409, 0.6273, 0.9786], ["Ta", 0.262, 0.7984, 0.588], ["O", 0.8069, 0.4216, 0.6298], ["O", 0.1057, 0.1161, 0.5451], ["O", 0.5393, 0.5156, 0.462], ["O", 0.2798, 0.7634, 0.8939], ["O", 0.4314, 0.7072, 0.9563], ["O", 0.4506, 0.9494, 0.4578], ["O", 0.6618, 0.0328, 0.9723], ["O", 0.9501, 0.3953, 0.8773], ["Ta", 0.1886, 0.7564, 0.5028], ["O", 0.5856, 0.88, 0.8356], ["O", 0.7079, 0.2877, 0.6983], ["O", 0.6061, 0.4604, 0.5448], ["O", 0.7329, 0.7659, 0.7803], ["O", 0.2821, 0.3154, 0.8731], ["O", 0.2871, 0.1415, 0.6337], ["O", 0.0674, 0.7836, 0.8702], ["O", 0.9738, 0.293, 0.9577], ["Ta", 0.8768, 0.0019, 0.8714], ["O", 0.4721, 0.0985, 0.8992], ["Ta", 0.439, 0.0903, 0.665], ["O", 0.3695, 0.9425, 0.6777], ["Ta", 0.9585, 0.3074, 0.8259], ["O", 0.1095, 0.564, 0.7293], ["O", 0.2337, 0.5553, 0.9602], ["Ta", 0.0425, 0.1256, 0.7345], ["O", 0.0452, 0.7949, 0.477], ["O", 0.5267, 0.4374, 0.634], ["O", 0.2852, 0.7304, 0.64], ["O", 0.2453, 0.9577, 0.9498], ["O", 0.1448, 0.2602, 0.724], ["Ta", 0.8648, 0.3683, 0.6789], ["O", 0.8614, 0.8852, 0.4387], ["O", 0.9076, 0.1656, 0.8565], ["O", 0.0953, 0.0489, 0.6814], ["O", 0.7123, 0.428, 0.8872], ["O", 0.9768, 0.1922, 0.7812], ["Ta", 0.8753, 0.3822, 0.4922], ["O", 0.8338, 0.0879, 0.5648], ["Ta", 0.4376, 0.4226, 0.6818], ["Ta", 0.6976, 0.0846, 0.6036], ["Ta", 0.6587, 0.4362, 0.5961], ["O", 0.6269, 0.114, 0.4355], ["O", 0.3693, 0.3832, 0.4332], ["Ta", 0.8498, 0.8806, 0.7689], ["O", 0.5833, 0.7074, 0.536], ["O", 0.9778, 0.4658, 0.4573], ["O", 0.4578, 0.5144, 0.8989], ["O", 0.6082, 0.4705, 0.7984], ["Ta", 0.5639, 0.8467, 0.7753], ["O", 0.523, 0.7483, 0.6446], ["Ta", 0.7383, 0.1129, 0.7156], ["Ta", 0.9597, 0.1972, 0.5577], ["Ta", 0.3325, 0.6166, 0.9208], ["Ta", 0.7109, 0.3741, 0.7566], ["O", 0.3762, 0.385, 0.9887], ["O", 0.5537, 0.4227, 0.7309], ["O", 0.3237, 0.4343, 0.7384], ["Ta", 0.1408, 0.707, 0.7603], ["O", 0.1286, 0.1385, 0.9855], ["O", 0.276, 0.4426, 0.662], ["O", 0.5262, 0.069, 0.6183], ["Ta", 0.4558, 0.5271, 0.7683], ["Ta", 0.139, 0.8829, 0.9107], ["Ta", 0.4002, 0.2063, 0.8616], ["O", 0.819, 0.4682, 0.723], ["Ta", 0.2652, 0.98, 0.807], ["O", 0.7156, 0.0214, 0.8891], ["O", 0.7133, 0.2064, 0.7657], ["O", 0.2017, 0.6705, 0.5547], ["O", 0.6808, 0.9039, 0.5923], ["O", 0.1125, 0.3647, 0.8166], ["O", 0.4395, 0.5969, 0.7056], ["O", 0.4243, 0.8189, 0.5796], ["O", 0.2321, 0.8859, 0.5325], ["O", 0.7651, 0.3038, 0.4617], ["O", 0.0632, 0.7896, 0.9538], ["O", 0.8693, 0.8836, 0.9847], ["Al", 0.2337, 0.4392, 0.8405], ["O", 0.3742, 0.4763, 0.8148], ["O", 0.0449, 0.0228, 0.4667], ["O", 0.4169, 0.9305, 0.7841], ["O", 0.0275, 0.4113, 0.6743], ["O", 0.8337, 0.3893, 0.799], ["O", 0.4896, 0.685, 0.7836], ["O", 0.266, 0.7552, 0.7263], ["O", 0.6993, 0.7055, 0.4606], ["O", 0.018, 0.1983, 0.6131], ["O", 0.1525, 0.6032, 0.8054], ["O", 0.1455, 0.6048, 0.4313], ["O", 0.8999, 0.9568, 0.815], ["O", 0.424, 0.2558, 0.6861], ["Ta", 0.4012, 0.7639, 0.6851], ["O", 0.2264, 0.2118, 0.4661], ["Ta", 0.582, 0.4783, 0.8608], ["O", 0.2233, 0.5593, 0.875], ["O", 0.1548, 0.9237, 0.6079], ["O", 0.3523, 0.1364, 0.8134], ["O", 0.5299, 0.3057, 0.8524], ["O", 0.0014, 0.9933, 0.9086], ["Ta", 0.5909, 0.7621, 0.5914], ["Al", 0.1138, 0.1398, 0.4908], ["Al", 0.1832, 0.6992, 0.8492], ["O", 0.6292, 0.6475, 0.8629], ["O", 0.7651, 0.0799, 0.6538], ["O", 0.6928, 0.9705, 0.7556], ["O", 0.9104, 0.2104, 0.7016], ["O", 0.5275, 0.8216, 0.7207], ["O", 0.1528, 0.0266, 0.7667], ["O", 0.2186, 0.8086, 0.8062], ["Ta", 0.6631, 0.806, 0.8785], ["O", 0.8915, 0.0096, 0.729], ["O", 0.8748, 0.3461, 0.5518], ["O", 0.6124, 0.8199, 0.9329], ["O", 0.8263, 0.8261, 0.8748], ["Ta", 0.6219, 0.1255, 0.9298], ["O", 0.8156, 0.4823, 0.9589], ["Ta", 0.1718, 0.4219, 0.7069], ["Ta", 0.8564, 0.3632, 0.9234], ["O", 0.306, 0.7386, 0.4646], ["O", 0.9924, 0.248, 0.4971], ["O", 0.5386, 0.2461, 0.9594]]}, "definitions": "The barrier for holes is the channel's valence edge less the insulator's, and that for electrons is the insulator's conduction edge less the channel's. By our own rule, the glass's valence edge passes over one filled level for every 20 anions, which in oxides usually puts it 0.2 to 0.7 eV under the highest, and with nitrogen can put it further. Its conduction edge passes over up to as many empty levels that are spread over fewer than ten atoms.", "run_times": ["r²SCAN and HSE06 on the channel's crystal in our DFT code (8 atoms): 40 s on 16 vCPUs (AMD EPYC).", "melt, quench and vibrations of the glass with PET-MAD, 6 runs (102 atoms): 797 to 1,451 s each on 4 vCPUs (AMD EPYC, Intel Xeon).", "r²SCAN relaxation of the glass in our DFT code, 6 runs (102 atoms): 92 to 294 s each on 16 vCPUs (AMD EPYC).", "levels of the glass in our DFT code, once with HSE06 and twice with dielectric-dependent PBE0, 6 runs (102 atoms): 207 to 438 s each on 16 vCPUs (AMD EPYC, Intel Xeon).", "melt and quench of the insulator on the channel with PET-MAD, 10 runs (220 atoms): 564 to 1,310 s each on 16 vCPUs (AMD EPYC, Intel Xeon).", "r²SCAN relaxation of the stack in our DFT code, 10 runs (220 atoms): 150 to 591 s each on 16 vCPUs (AMD EPYC, Intel Xeon)."]}